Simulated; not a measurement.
{"film": "hydrogenated amorphous silicon carbonitride (SiCN:H) with 39% H", "guest": "Rh", "charge": "0", "method": "Plane-wave PAW DFT in our DFT code, at Γ, in fixed periodic cells with one added atom of the guest. Many starts were proposed by a learned potential, and r²SCAN found every structure here, with a cutoff of 330 eV, coarse grids and a held total spin. Energies are single points at those structures, with a free spin and the program's search for lower electronic states, in r²SCAN, r²SCAN+rVV10 and PBEsol at 570 eV, and in HSE06 and DD-PBE0 at 510 eV. (The cutoffs are smooth, and the program's warnings quote their upper ends, 10% higher.) Another method may prefer another site, spin or path than r²SCAN's. DD-PBE0 is PBE0 with 1/ε∞ of exact exchange, here 0.3. A full shell with a wide gap was tested for a magnetic state only in r²SCAN. There is no spin–orbit coupling, and no thermal or zero-point term. A cell's highest filled and lowest empty Kohn–Sham levels are given where they lie at the guest, shifted for its images, which can put them outside the gap.", "cells": "The film is modelled by 5 periodic cells, with no surface, which were chosen from 12 for a low energy and a wide gap. Each was built from chosen groups, with no dangling bond, by Wooten, Winer and Weaire's bond switching on our own rough springs, at a chosen 1.9 g/cm³, so its chemistry is assumed, and a deposited film has more defects. The learned potential PET-MAD-S 1.6 then relaxed each, with or without a brief anneal, and kept whichever of 50 or more local disturbances lowered it, and r²SCAN+rVV10 relaxed it to zero stress. This record uses 4 of them.", "check_against_measurements": "This film and charge haven't been checked. In the method's main check, which it missed, singly charged ions' barriers in SiO₂ and As₂Se₃ were about a quarter too low. Six looser comparisons were from 56% too low to 31% too high, and four disputed or doubtful measurements were missed by factors of 2 to 9.", "known_errors": "Cells' barriers scatter by a median 21% of their mean. A missed chain leaves a barrier too high, and a missed site too low. Searched twice as hard from another seed, 11 barriers under 2.8 eV moved by a mean of 7% (37% at worst). Higher ones are usually too high: 11 moved by a mean of 12% (39% at worst), mostly downwards. The RPA, at r²SCAN's structures, differed from 113 full shells' barriers by a mean of 4%, and VASP's r²SCAN from 14 barriers by 1%. In cells four times as large, 9 barriers at charge +1 moved by a mean of 1.4%, and 3 other saddles weren't found again. Real films have rarer and deeper traps, and other defects, than a few small cells do.", "film_alone": {"atoms_in_a_cell": {"Si": 36, "N": 22, "C": 28, "H": 54}, "density_g_per_cm3": 1.89, "r²SCAN_permittivity_at_Γ_as_a_median_of_three_cells": {"static": 4.92, "optical": 3.31}, "gap_at_Γ_eV": {"r²SCAN": 4.04, "r²SCAN+rVV10": 3.95, "PBEsol": 3.52, "HSE06": 4.76, "DD-PBE0": 5.89}}, "definitions": "A cell's barrier is the highest top on the lowest chain of hops found that takes the guest from its lowest site to a site at least 10 Å away, and counts from the lowest site. The search, in r²SCAN, pulled the guest from the low sites in many directions, ran elastic bands between some of them, converged the saddles that mattered, and relaxed to both sides of each. The other methods were run only at the first site and r²SCAN's one or two highest tops, so they can miss their own highest. It's that atom's own barrier, with no field and no other defect. The charge is the whole cell's, and the barrier has no correction for its images. The film's strain energy is that of its atoms as they stand, with the guest taken away, over the untouched film. Its lasting change compares the last site with the first, each emptied and relaxed. Two of the film's atoms count as bonded up to 0.33 Å over their covalent radii's sum, unless both are Si, Ge, B or P and they share two or more N, O or C neighbours. A bond is listed as broken or made only if their distance also changes by over 0.5 Å, and a metal's contacts with metals, Si or Ge aren't listed.", "this_charge's_mean_energy_over_the_stablest_at_mid-gap_eV": {"HSE06": 0.0}, "mean_barrier_eV": {"r²SCAN": 1.78, "r²SCAN+rVV10": 1.79, "PBEsol": 1.71, "HSE06": 1.65, "DD-PBE0": 1.62}, "methods_spread_percent_of_r²SCAN's": 10, "methods_agree_on_the_cells'_order": false, "rates": {"about": "log₁₀ of the rate a second of such a move, from each method's mean barrier, with an assumed prefactor of 10¹³ a second, no field, and the film and the charge unchanged. An error of 0.2 eV is 1.5 powers of ten at 400 °C.", "100 °C": {"r²SCAN": -11.0, "r²SCAN+rVV10": -11.2, "PBEsol": -10.1, "HSE06": -9.3, "DD-PBE0": -8.9, "r²SCAN's_slowest_and_fastest_cells": [-14.9, -4.7]}, "400 °C": {"r²SCAN": -0.3, "r²SCAN+rVV10": -0.4, "PBEsol": 0.2, "HSE06": 0.6, "DD-PBE0": 0.9, "r²SCAN's_slowest_and_fastest_cells": [-2.5, 3.2]}}, "by_cell": {"cell 1": {"search": "9 paths that a learned potential proposed, 147 pulls (26 of them drawing together atoms of the film that had lost a bond) and 9 bands met 92 sites and 34 converged saddles, in 9,439 force calls, of which the last 3,951 gained little or nothing.", "barrier_eV": {"r²SCAN": 1.88, "r²SCAN+rVV10": 1.89, "PBEsol": 1.94, "HSE06": 1.64, "DD-PBE0": 1.57}, "r²SCAN": {"lowest_site": {"film's_bonds_changed": {"broken": {"Si–C": 1}}, "neighbours_Å": "H 1.66, C 2.13, Si 2.28", "guest's_Bader_charge_e": -0.45, "cell's_moment_μB": 1.0, "guest's_Hirshfeld_moment_μB": 0.66, "highest_filled_level": {"over_the_film's_valence_edge_eV": 0.74, "share_on_the_guest": 0.41}, "lowest_empty_level": {"over_the_film's_valence_edge_eV": 2.0, "share_on_the_guest": 0.55}, "film's_strain_energy_eV": 3.79, "atoms_within_3.6_Å_of_the_guest_xyz": "H 0.69 0.10 1.51; C -1.95 -0.77 -0.39; Si -0.78 2.14 0.05; Si -0.88 0.54 2.21; Si -1.03 -2.38 -0.38; N 2.50 -0.39 -1.11; H 2.46 -0.83 1.42; H 0.49 2.93 0.06; H 2.39 0.40 -1.75; N -1.46 2.09 1.64; C 0.80 -2.86 -0.72; N 0.60 -0.97 -2.88; Si 1.75 -1.77 -1.87; H 1.40 -3.08 0.16; Si -3.24 -0.58 0.97; H 2.77 1.70 1.19; C -2.28 -0.68 2.55; H -0.13 0.75 3.48; N -1.70 2.91 -1.21; N -1.26 -3.17 1.12"}, "highest_top": {"distance_from_the_lowest_site_Å": 5.5, "film's_bonds_changed_since_then": {"made": {"Si–C": 1}}, "neighbours_Å": "H 1.64, H 2.13, H 2.19, N 2.40", "guest's_Bader_charge_e": -0.21, "cell's_moment_μB": 1.0, "guest's_Hirshfeld_moment_μB": 0.77, "highest_filled_level": {"over_the_film's_valence_edge_eV": 1.35, "share_on_the_guest": 0.77}, "lowest_empty_level": {"over_the_film's_valence_edge_eV": 2.53, "share_on_the_guest": 0.62}, "film's_strain_energy_eV": 0.8, "atoms_within_3.6_Å_of_the_guest_xyz": "H 0.70 -0.48 1.40; H -0.43 1.51 -1.44; H 0.19 2.18 0.14; Si 0.36 -2.08 0.76; C -0.68 2.12 -0.54; N -1.01 -2.14 -0.40; H -1.79 -0.02 1.82; Si -2.33 1.71 0.31; Si -2.55 -1.39 0.18; C -2.69 0.13 1.20; H -0.95 -0.70 -2.74; H 2.37 -1.77 -0.43; C 2.10 -2.59 0.24; H -0.75 3.13 -0.95; H -0.38 1.64 2.91"}, "hops": [{"top_eV": 0.51, "neighbours_at_the_top_Å": "H 1.92, C 2.17, H 2.20, Si 2.25, Si 2.30, N 2.46, N 2.64", "next_site_eV": 0.11, "neighbours_there_Å": "H 1.89, H 1.92, C 2.16, Si 2.26, N 2.52, N 2.65", "guest_moves_Å": 0.4, "film's_largest_move_Å": 1.5, "lesser_sites_passed": 1}, {"top_eV": 0.93, "neighbours_at_the_top_Å": "H 1.55, H 2.02, H 2.09, H 2.18, Si 2.27", "next_site_eV": 0.58, "neighbours_there_Å": "H 1.57, H 1.87, H 1.90, H 2.15, Si 2.30", "guest_moves_Å": 3.8, "film's_largest_move_Å": 1.4, "lesser_sites_passed": 3}, {"top_eV": 1.88, "neighbours_at_the_top_Å": "H 1.64, H 2.13, H 2.19, N 2.40", "next_site_eV": 0.15, "neighbours_there_Å": "H 1.56, H 2.08, Si 2.22, N 2.25, N 2.59", "guest_moves_Å": 3.9, "film's_largest_move_Å": 1.5, "lesser_sites_passed": 3}, {"top_eV": 0.92, "neighbours_at_the_top_Å": "H 1.65, N 2.19, Si 2.19, H 2.31", "next_site_eV": 0.37, "neighbours_there_Å": "H 1.58, Si 2.23, H 2.25, N 2.27", "guest_moves_Å": 1.8, "film's_largest_move_Å": 1.4, "lesser_sites_passed": 3}, {"top_eV": 0.69, "neighbours_at_the_top_Å": "H 1.57, Si 2.23, N 2.24", "next_site_eV": 0.47, "neighbours_there_Å": "H 1.56, H 2.02, Si 2.24, N 2.41, Si 2.73", "guest_moves_Å": 0.4, "film's_largest_move_Å": 1.5}, {"top_eV": 1.62, "neighbours_at_the_top_Å": "H 1.51, H 1.60, H 2.27, Si 2.34, N 2.53, N 2.71", "next_site_eV": 1.04, "neighbours_there_Å": "H 1.51, H 1.53, N 2.21, N 2.73, Si 3.10", "guest_moves_Å": 2.7, "film's_largest_move_Å": 3.5, "lesser_sites_passed": 1}], "film's_bonds_changed_at_the_end": {"broken": {"N–H": 1}, "made": {"Si–C": 1}}, "lasting_change_in_the_film_eV": 0.0}}, "cell 2": {"search": "5 paths that a learned potential proposed, 187 pulls (13 of them drawing together atoms of the film that had lost a bond) and 19 bands met 72 sites and 27 converged saddles, in 8,263 force calls, of which the last 4,021 gained little or nothing.", "barrier_eV": {"r²SCAN": 1.31, "r²SCAN+rVV10": 1.34, "PBEsol": 1.35, "HSE06": 1.2, "DD-PBE0": 1.18}, "r²SCAN": {"lowest_site": {"film's_bonds_changed": {"broken": {"Si–H": 1}}, "neighbours_Å": "H 1.59, N 2.16, Si 2.29, Si 2.51, C 2.77", "guest's_Bader_charge_e": -0.25, "cell's_moment_μB": 1.0, "guest's_Hirshfeld_moment_μB": 0.79, "highest_filled_level": {"over_the_film's_valence_edge_eV": 0.21, "share_on_the_guest": 0.35}, "lowest_empty_level": {"over_the_film's_valence_edge_eV": 1.79, "share_on_the_guest": 0.66}, "film's_strain_energy_eV": 3.7, "atoms_within_3.6_Å_of_the_guest_xyz": "H 0.11 -1.55 -0.34; N 0.10 2.10 0.48; Si -1.67 -0.74 1.38; Si -1.08 2.07 -0.94; H -0.32 2.33 1.37; H -0.81 0.14 -2.62; N 1.83 1.50 -1.41; C -1.64 0.66 -2.13; H -2.24 -0.10 -1.62; H 2.64 -0.92 -0.14; H 1.57 -0.51 2.34; Si 1.82 2.39 0.13; H 2.72 1.05 -1.62; C -2.36 -2.32 0.57; H -1.51 -3.00 0.53; H -2.64 -2.09 -0.47; H 0.06 1.06 3.28; N -3.06 0.40 1.72; H -0.29 -2.03 2.93; C -1.12 -1.34 3.12"}, "highest_top": {"distance_from_the_lowest_site_Å": 2.1, "film's_bonds_changed_since_then": {"made": {"Si–H": 1}}, "neighbours_Å": "H 2.03, H 2.11, N 2.15, Si 2.41, Si 2.48", "guest's_Bader_charge_e": -0.07, "cell's_moment_μB": 1.0, "guest's_Hirshfeld_moment_μB": 0.8, "highest_filled_level": {"over_the_film's_valence_edge_eV": 1.0, "share_on_the_guest": 0.65}, "lowest_empty_level": {"over_the_film's_valence_edge_eV": 1.94, "share_on_the_guest": 0.67}, "film's_strain_energy_eV": 1.14, "atoms_within_3.6_Å_of_the_guest_xyz": "H -1.82 -0.74 -0.51; H -0.24 -1.02 -1.83; N 1.60 1.28 0.65; C -2.21 0.22 -0.10; Si -1.29 1.71 1.10; Si 0.94 2.14 -0.81; H 2.54 0.96 0.40; Si 1.00 -0.48 -2.55; H 2.58 -1.14 -0.65; H -2.93 -0.10 0.65; H -1.05 -0.35 2.86; N -0.21 1.78 2.52; C -0.54 3.07 -0.09; H 2.23 -1.11 1.88; C 0.89 1.41 -2.66; C 2.39 -1.41 -1.69; Si 1.46 2.12 2.21"}, "hops": [{"top_eV": 1.31, "neighbours_at_the_top_Å": "H 2.03, H 2.11, N 2.15, Si 2.41, Si 2.48", "next_site_eV": 0.81, "neighbours_there_Å": "H 1.58, H 1.85, Si 2.25, N 2.31", "guest_moves_Å": 2.5, "film's_largest_move_Å": 2.0, "lesser_sites_passed": 3}, {"top_eV": 1.3, "neighbours_at_the_top_Å": "H 1.53, H 1.81, Si 2.24", "next_site_eV": 0.69, "neighbours_there_Å": "H 1.55, H 1.87, H 1.93, Si 2.27", "guest_moves_Å": 3.1, "film's_largest_move_Å": 1.4, "lesser_sites_passed": 3}, {"top_eV": 1.16, "neighbours_at_the_top_Å": "H 1.66, H 1.79, H 2.19, H 2.29", "next_site_eV": 0.62, "neighbours_there_Å": "H 1.57, H 2.05, H 2.05, H 2.08, H 2.27, Si 2.28", "guest_moves_Å": 1.0, "film's_largest_move_Å": 1.2, "lesser_sites_passed": 1}, {"top_eV": 1.03, "neighbours_at_the_top_Å": "H 1.54, H 2.14, Si 2.26", "next_site_eV": 0.67, "neighbours_there_Å": "H 1.56, H 1.91, H 2.02, Si 2.37, C 2.46", "guest_moves_Å": 2.4, "film's_largest_move_Å": 1.4, "lesser_sites_passed": 1}, {"top_eV": 1.1, "neighbours_at_the_top_Å": "H 1.67, H 1.78, C 2.56", "next_site_eV": 0.66, "neighbours_there_Å": "H 1.55, H 1.79, H 2.09, H 2.25, Si 2.28", "guest_moves_Å": 0.9, "film's_largest_move_Å": 1.3, "lesser_sites_passed": 1}, {"top_eV": 1.03, "neighbours_at_the_top_Å": "H 1.54, H 1.94, Si 2.25", "next_site_eV": 0.65, "neighbours_there_Å": "H 1.59, H 1.77, Si 2.27, H 2.32", "guest_moves_Å": 3.2, "film's_largest_move_Å": 1.6, "lesser_sites_passed": 4}], "film's_bonds_changed_at_the_end": {"broken": {"Si–H": 1}, "made": {"Si–H": 1}}, "lasting_change_in_the_film_eV": 0.0}}, "cell 3": {"search": "10 paths that a learned potential proposed, 155 pulls (21 of them drawing together atoms of the film that had lost a bond) and 15 bands met 110 sites and 30 converged saddles, in 8,886 force calls, of which the last 3,914 gained little or nothing.", "barrier_eV": {"r²SCAN": 1.86, "r²SCAN+rVV10": 1.88, "PBEsol": 1.9, "HSE06": 1.9, "DD-PBE0": 1.89}, "r²SCAN": {"lowest_site": {"film's_bonds_changed": {"broken": {"Si–H": 1}}, "neighbours_Å": "H 1.57, H 2.18, Si 2.26, N 2.39", "guest's_Bader_charge_e": -0.31, "cell's_moment_μB": 1.0, "guest's_Hirshfeld_moment_μB": 0.86, "highest_filled_level": {"over_the_film's_valence_edge_eV": 0.39, "share_on_the_guest": 0.57}, "lowest_empty_level": {"over_the_film's_valence_edge_eV": 1.99, "share_on_the_guest": 0.73}, "film's_strain_energy_eV": 3.19, "atoms_within_3.6_Å_of_the_guest_xyz": "H -1.40 0.73 -0.02; H -0.38 0.24 -2.14; Si -0.40 0.28 2.21; N 2.14 -1.00 0.35; H -0.19 -2.54 0.93; N 2.35 1.58 -0.73; Si 2.79 -0.10 -1.00; H -0.57 2.52 1.63; N -0.43 2.00 2.48; Si 2.52 -0.29 2.00; Si 0.68 0.46 -3.21; H -2.86 -0.71 -1.58; C 1.07 -0.48 3.17; C 0.61 -3.05 1.47; Si 2.03 -2.77 0.32; H -1.99 -2.84 0.22; N -1.82 -0.51 2.94; C 2.23 -0.47 -2.73"}, "highest_top": {"distance_from_the_lowest_site_Å": 6.6, "film's_bonds_changed_since_then": {"broken": {"Si–N": 1}, "made": {"Si–H": 1}}, "neighbours_Å": "H 1.97, N 2.05, Si 2.16", "guest's_Bader_charge_e": -0.12, "cell's_moment_μB": 1.0, "guest's_Hirshfeld_moment_μB": 0.84, "highest_filled_level": {"over_the_film's_valence_edge_eV": 0.52, "share_on_the_guest": 0.49}, "lowest_empty_level": {"over_the_film's_valence_edge_eV": 2.09, "share_on_the_guest": 0.72}, "film's_strain_energy_eV": 2.98, "atoms_within_3.6_Å_of_the_guest_xyz": "H -0.41 -1.13 1.55; N -0.09 1.99 0.50; Si 0.15 0.24 -2.14; H 0.98 -1.04 -2.10; N -1.55 -0.19 -2.06; C -1.43 -1.14 2.01; H -1.65 -1.19 -1.98; Si -1.60 2.12 1.20; Si 1.36 2.61 0.01; N -2.83 1.09 0.32; H 1.61 2.25 -1.39; Si -2.94 -0.55 0.94; H -2.92 -1.55 -0.15; H 0.72 -3.29 0.92; H -1.62 -2.20 2.18; N 2.77 1.97 0.84"}, "hops": [{"top_eV": 1.54, "neighbours_at_the_top_Å": "H 1.74, Si 2.14, N 2.23, N 2.60, N 2.61", "next_site_eV": 1.06, "neighbours_there_Å": "N 2.14, Si 2.18, N 2.27, N 2.63", "guest_moves_Å": 5.4, "film's_largest_move_Å": 1.5, "lesser_sites_passed": 5}, {"top_eV": 1.86, "neighbours_at_the_top_Å": "H 1.97, N 2.05, Si 2.16", "next_site_eV": 0.56, "neighbours_there_Å": "H 1.58, Si 2.23, N 2.45, N 2.57, Si 2.68", "guest_moves_Å": 3.7, "film's_largest_move_Å": 1.8, "lesser_sites_passed": 3}, {"top_eV": 1.75, "neighbours_at_the_top_Å": "H 1.98, H 2.06, H 2.17, N 2.24", "next_site_eV": 0.92, "neighbours_there_Å": "H 1.76, H 1.82, H 2.12, C 2.14, Si 2.22, Si 3.02", "guest_moves_Å": 5.1, "film's_largest_move_Å": 1.3, "lesser_sites_passed": 3}, {"top_eV": 1.48, "neighbours_at_the_top_Å": "H 1.71, H 1.77, H 1.82, H 2.11, C 2.26", "next_site_eV": 0.02, "neighbours_there_Å": "H 1.60, H 1.72, H 1.91, H 1.99, Si 2.30", "guest_moves_Å": 1.9, "film's_largest_move_Å": 1.3}, {"top_eV": 0.43, "neighbours_at_the_top_Å": "H 1.61, H 1.71, H 1.83, H 2.07, Si 2.30", "next_site_eV": 0.02, "neighbours_there_Å": "H 1.60, H 1.72, H 1.91, H 2.00, Si 2.30", "guest_moves_Å": 0.0, "film's_largest_move_Å": 1.8}, {"top_eV": 0.76, "neighbours_at_the_top_Å": "H 1.56, H 1.59, H 1.72, Si 2.42, Si 2.54", "next_site_eV": 0.26, "neighbours_there_Å": "H 1.59, H 1.71, H 1.92, H 2.01, Si 2.30", "guest_moves_Å": 1.0, "film's_largest_move_Å": 1.5, "lesser_sites_passed": 1}], "film's_bonds_changed_at_the_end": {"broken": {"Si–H": 1}, "made": {"Si–H": 1}}, "lasting_change_in_the_film_eV": 0.0}}, "cell 4": {"search": "3 paths that a learned potential proposed, 261 pulls (28 of them drawing together atoms of the film that had lost a bond) and 9 bands met 96 sites and 28 converged saddles, in 11,590 force calls, of which the last 3,734 gained little or nothing.", "barrier_eV": {"r²SCAN": 2.07, "r²SCAN+rVV10": 2.03, "PBEsol": 1.64, "HSE06": 1.85, "DD-PBE0": 1.83}, "r²SCAN": {"lowest_site": {"film's_bonds_changed": {"broken": {"Si–C": 2}}, "neighbours_Å": "C 2.20, C 2.25, Si 2.29, Si 2.38", "guest's_Bader_charge_e": -0.38, "cell's_moment_μB": 1.0, "guest's_Hirshfeld_moment_μB": 0.71, "highest_filled_level": {"over_the_film's_valence_edge_eV": 0.71, "share_on_the_guest": 0.39}, "lowest_empty_level": {"over_the_film's_valence_edge_eV": 1.91, "share_on_the_guest": 0.57}, "film's_strain_energy_eV": 2.93, "atoms_within_3.6_Å_of_the_guest_xyz": "C 1.15 -0.67 1.75; C 0.88 1.15 -1.71; Si 2.14 0.32 -0.73; Si -1.34 1.94 0.34; H 0.26 -1.19 2.14; H 0.16 -2.61 -1.06; H -1.49 2.15 1.82; H -2.88 0.90 -1.31; N 2.82 -1.08 -1.49; C -3.11 1.34 -0.33; Si 0.82 2.99 -1.45; H 1.82 -2.93 0.50; N 1.71 2.20 2.13; Si 1.86 0.63 2.90; C 0.30 -2.78 -2.14; Si 2.46 -2.04 1.50; H -0.56 -2.31 -2.64"}, "highest_top": {"distance_from_the_lowest_site_Å": 4.8, "film's_bonds_changed_since_then": {"made": {"Si–C": 2}}, "neighbours_Å": "H 1.66, H 1.99, H 2.17, Si 2.22, N 2.23", "guest's_Bader_charge_e": -0.29, "cell's_moment_μB": 1.0, "guest's_Hirshfeld_moment_μB": 0.71, "highest_filled_level": {"over_the_film's_valence_edge_eV": 1.6, "share_on_the_guest": 0.5}, "lowest_empty_level": {"over_the_film's_valence_edge_eV": 3.01, "share_on_the_guest": 0.52}, "film's_strain_energy_eV": 1.15, "atoms_within_3.6_Å_of_the_guest_xyz": "H -1.47 0.76 0.12; H 0.21 -1.38 1.41; H 1.68 -1.21 -0.64; Si -0.91 0.85 1.84; N 1.15 1.86 -0.46; C 0.20 -0.76 2.38; H 0.46 2.46 -0.90; H -2.14 -0.38 -1.65; Si 1.98 1.04 -1.78; C 2.47 -0.73 -1.28; H -0.10 0.30 -2.97; H -2.11 -1.91 0.93; Si 1.37 2.52 1.18; Si 2.10 -0.25 2.60; C -0.14 2.49 2.26; C 0.76 0.93 -3.20; H 2.41 -1.28 -2.22"}, "hops": [{"top_eV": 2.07, "neighbours_at_the_top_Å": "H 1.66, H 1.99, H 2.17, Si 2.22, N 2.23", "next_site_eV": 1.68, "neighbours_there_Å": "H 1.55, Si 2.17, H 2.26, N 2.33", "guest_moves_Å": 5.4, "film's_largest_move_Å": 1.5, "lesser_sites_passed": 2}, {"top_eV": 1.89, "neighbours_at_the_top_Å": "H 1.54, H 2.07, Si 2.21", "next_site_eV": 1.4, "neighbours_there_Å": "H 1.55, H 1.87, H 2.04, H 2.13, Si 2.28", "guest_moves_Å": 1.5, "film's_largest_move_Å": 1.1}, {"top_eV": 2.04, "neighbours_at_the_top_Å": "H 1.67, H 1.69, H 2.10, H 2.13", "next_site_eV": 0.95, "neighbours_there_Å": "H 1.61, H 1.69, H 2.21, N 2.43", "guest_moves_Å": 3.0, "film's_largest_move_Å": 1.2, "lesser_sites_passed": 1}, {"top_eV": 1.26, "neighbours_at_the_top_Å": "H 1.57, H 1.82, H 2.06, Si 2.21, N 2.47", "next_site_eV": 0.72, "neighbours_there_Å": "H 1.60, H 1.82, H 1.84, H 2.08, Si 2.30, N 2.64", "guest_moves_Å": 1.6, "film's_largest_move_Å": 0.7}, {"top_eV": 1.46, "top_is": "a site with next to no barrier beside it", "neighbours_at_the_top_Å": "H 1.63, H 1.63, H 2.00", "next_site_eV": 1.46, "neighbours_there_Å": "H 1.63, H 1.63, H 2.00", "guest_moves_Å": 1.0, "film's_largest_move_Å": 0.8}], "film's_bonds_changed_at_the_end": {"made": {"Si–C": 2}}, "lasting_change_in_the_film_eV": 0.0}}}, "run_times": ["further relaxations at one charge, in r²SCAN at the searches' cutoff, in our DFT code, 4 runs (141 atoms): 119 to 167 s each on one H200.", "a stretch of the search for hops, in r²SCAN at the searches' cutoff, in our DFT code, 8 runs (141 atoms): 757 to 1,559 s each on one H200.", "searches for saddles and their ends with a learned potential, and not DFT, 8 runs (141 atoms): 404 to 581 s each on one shared H100.", "saddles from proposed paths, in r²SCAN at the searches' cutoff, in our DFT code, 4 runs (141 atoms): 154 to 414 s each on one H200.", "bands that could complete a lower chain, in r²SCAN at the searches' cutoff, in our DFT code, 3 runs (141 atoms): 84 to 97 s each on one H100.", "single points in r²SCAN, with the search for lower states, in our DFT code, 12 runs (140 to 141 atoms): 161 to 647 s each on 8 vCPUs (AMD EPYC, Intel Xeon).", "single points in r²SCAN, then r²SCAN+rVV10, then PBEsol, with the search for lower states, in our DFT code, 11 runs (141 atoms): 176 to 274 s each on 8 vCPUs (AMD EPYC, Intel Xeon).", "single points in HSE06, then DD-PBE0, with the search for lower states, in our DFT code, 11 runs (141 atoms): 23 to 39 s each on one H200.", "relaxations of the film with the guest taken out, in r²SCAN at the searches' cutoff, in our DFT code, 4 runs (140 atoms): 262 to 556 s each on 4 vCPUs (AMD EPYC, Intel Xeon)."]}